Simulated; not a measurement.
{"series": "On amorphous GaF₃, one Ga atom takes one Me₂amd after another", "what_changes": "their number", "about": "These values are gathered from the members' own records, and the series may have further members that aren't given here. A pair of members is compared in the methods that have both. The methods disagree on it if two put it in opposite orders, each by more than any stated margin, and it's otherwise too close to tell if one is within that margin. Signs are counted likewise. A percentage is null where the mean size is within the margin. Agreement between methods doesn't show that they're right.", "quantities": [{"quantity": "the energy to take up the last ligand from its acid, in eV", "methods_and_checks": ["A model of a step in thermal atomic layer etching. Materials and reagents are varied systematically, so this pair needn't be a known or workable etch. Each value is the energy of its equation's right side less the left, so a large positive one is a very unfavourable step. What isn't in square brackets is a gas. Each gas is the one written molecule, though some would condense or form dimers, as those of Al and Ga do strongly. Plane-wave PAW DFT, with no zero-point terms. Learned potentials proposed the structures, r²SCAN+rVV10 converged them, and any other method is a single point on those. RPBE has no dispersion term, so can put a state that dispersion binds, as it does a large adsorbed molecule, far too high. This sort missed our check against the temperatures at which chlorosilanes and TiCl₄ begin to etch fluoride powders, which tests only an order. Over 17 cases, the energy of an atom's whole removal from one flat face in r²SCAN+rVV10 put 28 of 38 like pairs (74%) in the measured order, where the mark was 75% and chance gives 50%. Those cases rest on seven slabs, and no other ligand or sort of surface was tested. With two or more ligands on the atom, one search alone can miss a far lower form. "], "members": [{"member": "1", "note": "[surface] + H(Me₂amd) → [Ga with 1 Me₂amd] + HF. Me₂amd is N,N'-dimethylacetamidinate. Its own record lists a doubt.", "r²SCAN+rVV10": -0.77, "HSE06-D3(BJ)": -0.83, "rev-vdW-DF2": -0.8, "RPBE": -0.3, "ωB97M-V": -0.79}, {"member": "2", "note": "[Ga with 1 Me₂amd] + H(Me₂amd) → [Ga with 2 Me₂amd] + HF. Me₂amd is N,N'-dimethylacetamidinate. Its own record lists a doubt.", "r²SCAN+rVV10": -0.34, "HSE06-D3(BJ)": -0.32, "rev-vdW-DF2": -0.29, "RPBE": 1.24, "ωB97M-V": -0.43}, {"member": "3", "note": "[Ga with 2 Me₂amd] + H(Me₂amd) → [Ga with 3 Me₂amd] + HF. With 3 Me₂amd, the Ga atom has moved 3.9 Å from its site, and is already partly removed. Me₂amd is N,N'-dimethylacetamidinate. By a learned potential, the surface with 3 Me₂amd on its Ga atom and 3 F fewer is metastable by about 0.8 eV. Its own record lists a doubt.", "r²SCAN+rVV10": 0.28, "HSE06-D3(BJ)": 0.26, "rev-vdW-DF2": 0.04, "RPBE": 0.55, "ωB97M-V": 0.16}], "agreement": {"margin": 0.03, "all methods but RPBE": {"on_each_member's_sign": {"agree": 3, "disagree": 0}, "on_each_pair's_order": {"agree": 3, "disagree": 0}}, "all methods": {"on_each_member's_sign": {"agree": 2, "disagree": 1}, "on_each_pair's_order": {"agree": 2, "disagree": 1}}, "HSE06-D3(BJ) against r²SCAN+rVV10": {"on_each_member's_sign": {"agree": 3, "disagree": 0}, "on_each_pair's_order": {"agree": 3, "disagree": 0}, "mean_difference": -0.02, "mean_absolute_difference_as_percent_of_the_mean_size": 7.2, "mean_absolute_difference_in_changes_between_members_as_percent_of_their_mean_size": 7.6}, "rev-vdW-DF2 against r²SCAN+rVV10": {"on_each_member's_sign": {"agree": 3, "disagree": 0}, "on_each_pair's_order": {"agree": 3, "disagree": 0}, "mean_difference": -0.0733, "mean_absolute_difference_as_percent_of_the_mean_size": 23.0, "mean_absolute_difference_in_changes_between_members_as_percent_of_their_mean_size": 27.6}, "ωB97M-V against r²SCAN+rVV10": {"on_each_member's_sign": {"agree": 3, "disagree": 0}, "on_each_pair's_order": {"agree": 3, "disagree": 0}, "mean_difference": -0.0767, "mean_absolute_difference_as_percent_of_the_mean_size": 16.5, "mean_absolute_difference_in_changes_between_members_as_percent_of_their_mean_size": 9.5}, "RPBE against r²SCAN+rVV10": {"on_each_member's_sign": {"agree": 2, "disagree": 1}, "on_each_pair's_order": {"agree": 2, "disagree": 1}, "mean_difference": 0.773, "mean_absolute_difference_as_percent_of_the_mean_size": 166.9, "mean_absolute_difference_in_changes_between_members_as_percent_of_their_mean_size": 124.8}}}, {"quantity": "the energy for the atom to leave with its ligands, in eV", "methods_and_checks": ["A model of a step in thermal atomic layer etching. Materials and reagents are varied systematically, so this pair needn't be a known or workable etch. Each value is the energy of its equation's right side less the left, so a large positive one is a very unfavourable step. What isn't in square brackets is a gas. Each gas is the one written molecule, though some would condense or form dimers, as those of Al and Ga do strongly. Plane-wave PAW DFT, with no zero-point terms. Learned potentials proposed the structures, r²SCAN+rVV10 converged them, and any other method is a single point on those. RPBE has no dispersion term, so can put a state that dispersion binds, as it does a large adsorbed molecule, far too high. This sort missed our check against the temperatures at which chlorosilanes and TiCl₄ begin to etch fluoride powders, which tests only an order. Over 17 cases, the energy of an atom's whole removal from one flat face in r²SCAN+rVV10 put 28 of 38 like pairs (74%) in the measured order, where the mark was 75% and chance gives 50%. Those cases rest on seven slabs, and no other ligand or sort of surface was tested. With two or more ligands on the atom, one search alone can miss a far lower form. "], "members": [{"member": "1", "note": "[Ga with 1 Me₂amd] → [vacancy] + GaF₂(Me₂amd). In r²SCAN+rVV10 the vacancy can heal by 0.1 eV. Its own record lists a doubt.", "r²SCAN+rVV10": 3.13, "HSE06-D3(BJ)": 2.84, "rev-vdW-DF2": 2.59, "RPBE": 1.48, "ωB97M-V": 3.05}, {"member": "2", "note": "[Ga with 2 Me₂amd] → [vacancy] + GaF(Me₂amd)₂. In r²SCAN+rVV10 the vacancy can heal by 0.1 eV. Its own record lists a doubt.", "r²SCAN+rVV10": 3.74, "HSE06-D3(BJ)": 3.38, "rev-vdW-DF2": 3.14, "RPBE": 0.72, "ωB97M-V": 3.76}, {"member": "3", "note": "[Ga with 3 Me₂amd] → [vacancy] + Ga(Me₂amd)₃. With 3 Me₂amd, the Ga atom has moved 3.9 Å from its site, and is already partly removed. By a learned potential, the surface with 3 Me₂amd on its Ga atom and 3 F fewer is metastable by about 0.8 eV. In r²SCAN+rVV10 the vacancy can heal by 0.1 eV. Its own record lists a doubt.", "r²SCAN+rVV10": 4.01, "HSE06-D3(BJ)": 3.63, "rev-vdW-DF2": 3.61, "RPBE": 1.02, "ωB97M-V": 4.15}], "agreement": {"margin": 0.03, "all methods but RPBE": {"on_each_member's_sign": {"agree": 3, "disagree": 0}, "on_each_pair's_order": {"agree": 3, "disagree": 0}}, "all methods": {"on_each_member's_sign": {"agree": 3, "disagree": 0}, "on_each_pair's_order": {"agree": 1, "disagree": 2}}, "HSE06-D3(BJ) against r²SCAN+rVV10": {"on_each_member's_sign": {"agree": 3, "disagree": 0}, "on_each_pair's_order": {"agree": 3, "disagree": 0}, "mean_difference": -0.343, "mean_absolute_difference_as_percent_of_the_mean_size": 9.5, "mean_absolute_difference_in_changes_between_members_as_percent_of_their_mean_size": 10.2}, "rev-vdW-DF2 against r²SCAN+rVV10": {"on_each_member's_sign": {"agree": 3, "disagree": 0}, "on_each_pair's_order": {"agree": 3, "disagree": 0}, "mean_difference": -0.513, "mean_absolute_difference_as_percent_of_the_mean_size": 14.2, "mean_absolute_difference_in_changes_between_members_as_percent_of_their_mean_size": 22.7}, "ωB97M-V against r²SCAN+rVV10": {"on_each_member's_sign": {"agree": 3, "disagree": 0}, "on_each_pair's_order": {"agree": 3, "disagree": 0}, "mean_difference": 0.0267, "mean_absolute_difference_as_percent_of_the_mean_size": 2.2, "mean_absolute_difference_in_changes_between_members_as_percent_of_their_mean_size": 25.0}, "RPBE against r²SCAN+rVV10": {"on_each_member's_sign": {"agree": 3, "disagree": 0}, "on_each_pair's_order": {"agree": 1, "disagree": 2}, "mean_difference": -2.55, "mean_absolute_difference_as_percent_of_the_mean_size": 70.4, "mean_absolute_difference_in_changes_between_members_as_percent_of_their_mean_size": 155.7}}}, {"quantity": "the energy of the whole removal from this site, in eV", "methods_and_checks": ["A model of a step in thermal atomic layer etching. Materials and reagents are varied systematically, so this pair needn't be a known or workable etch. Each value is the energy of its equation's right side less the left, so a large positive one is a very unfavourable step. What isn't in square brackets is a gas. Each gas is the one written molecule, though some would condense or form dimers, as those of Al and Ga do strongly. Plane-wave PAW DFT, with no zero-point terms. Learned potentials proposed the structures, r²SCAN+rVV10 converged them, and any other method is a single point on those. RPBE has no dispersion term, so can put a state that dispersion binds, as it does a large adsorbed molecule, far too high. This sort missed our check against the temperatures at which chlorosilanes and TiCl₄ begin to etch fluoride powders, which tests only an order. Over 17 cases, the energy of an atom's whole removal from one flat face in r²SCAN+rVV10 put 28 of 38 like pairs (74%) in the measured order, where the mark was 75% and chance gives 50%. Those cases rest on seven slabs, and no other ligand or sort of surface was tested. With two or more ligands on the atom, one search alone can miss a far lower form. "], "members": [{"member": "1", "note": "[surface] + H(Me₂amd) → [vacancy] + GaF₂(Me₂amd) + HF. In r²SCAN+rVV10 the vacancy can heal by 0.1 eV. Its own record lists a doubt.", "r²SCAN+rVV10": 2.37, "HSE06-D3(BJ)": 2.01, "rev-vdW-DF2": 1.78, "RPBE": 1.18, "ωB97M-V": 2.26}, {"member": "2", "note": "[surface] + 2 H(Me₂amd) → [vacancy] + GaF(Me₂amd)₂ + 2 HF. In r²SCAN+rVV10 the vacancy can heal by 0.1 eV. Its own record lists a doubt.", "r²SCAN+rVV10": 2.63, "HSE06-D3(BJ)": 2.23, "rev-vdW-DF2": 2.05, "RPBE": 1.66, "ωB97M-V": 2.53}, {"member": "3", "note": "[surface] + 3 H(Me₂amd) → [vacancy] + Ga(Me₂amd)₃ + 3 HF. In r²SCAN+rVV10 the vacancy can heal by 0.1 eV. Its own record lists a doubt.", "r²SCAN+rVV10": 3.17, "HSE06-D3(BJ)": 2.74, "rev-vdW-DF2": 2.56, "RPBE": 2.51, "ωB97M-V": 3.09}], "agreement": {"margin": 0.03, "all methods but RPBE": {"on_each_member's_sign": {"agree": 3, "disagree": 0}, "on_each_pair's_order": {"agree": 3, "disagree": 0}}, "all methods": {"on_each_member's_sign": {"agree": 3, "disagree": 0}, "on_each_pair's_order": {"agree": 3, "disagree": 0}}, "HSE06-D3(BJ) against r²SCAN+rVV10": {"on_each_member's_sign": {"agree": 3, "disagree": 0}, "on_each_pair's_order": {"agree": 3, "disagree": 0}, "mean_difference": -0.397, "mean_absolute_difference_as_percent_of_the_mean_size": 14.6, "mean_absolute_difference_in_changes_between_members_as_percent_of_their_mean_size": 8.7}, "rev-vdW-DF2 against r²SCAN+rVV10": {"on_each_member's_sign": {"agree": 3, "disagree": 0}, "on_each_pair's_order": {"agree": 3, "disagree": 0}, "mean_difference": -0.593, "mean_absolute_difference_as_percent_of_the_mean_size": 21.8, "mean_absolute_difference_in_changes_between_members_as_percent_of_their_mean_size": 3.7}, "ωB97M-V against r²SCAN+rVV10": {"on_each_member's_sign": {"agree": 3, "disagree": 0}, "on_each_pair's_order": {"agree": 3, "disagree": 0}, "mean_difference": -0.0967, "mean_absolute_difference_as_percent_of_the_mean_size": 3.5, "mean_absolute_difference_in_changes_between_members_as_percent_of_their_mean_size": 3.8}, "RPBE against r²SCAN+rVV10": {"on_each_member's_sign": {"agree": 3, "disagree": 0}, "on_each_pair's_order": {"agree": 3, "disagree": 0}, "mean_difference": -0.94, "mean_absolute_difference_as_percent_of_the_mean_size": 34.5, "mean_absolute_difference_in_changes_between_members_as_percent_of_their_mean_size": 66.3}}}]}